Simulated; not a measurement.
{"material": "amorphous Si₅₀Te₅₀", "family": "selector and phase-change alloys", "design": {"base": "Si", "second": "Te", "second_percent": 50, "third": null, "third_percent": 0, "fourth": null, "fourth_percent": 0}, "nominal_atomic_percent": {"Si": 50.0, "Te": 50.0}, "method": "One cell of this glass, which learned potentials quenched from the melt and DFT then relaxed. One cell's values scatter about the glass's. The melts were cooled under a load, which was chosen to bring six trial glasses near their measured densities. So fast a quench leaves more disorder than a real glass has, and the composition may really crystallise or unmix. VASP then calculated the cells in r²SCAN+rVV10 at one k-point, without spin. A cell counts as relaxed if no force is over 0.15 eV/Å. A learned potential proposes how the ions follow a strain or a field, and directions in which it slides are pinned. That can leave one cell's modulus a fifth too high. The moduli are Voigt's averages, an upper bound. Neighbours are counted within 0.4 Å of the sum of their covalent radii but not across four-membered rings, and their means are over the atoms. The mean bond length averages each kind of bond's median. The formation energy is from the elements' crystals and molecules, whose runs had their own cutoff and k-meshes, with no correction. The electrons' responses are plain r²SCAN's. The spectrum is of independent electrons on a finer mesh, with the empty bands raised by HSE06's shift. Tauc's line is fitted where α is 100,000 to 400,000 per cm. The index is at 1550 nm, from that spectrum alone. The index leaves out the defects' absorption, below the Tauc gap or under 0.25 eV in r²SCAN. A nearly gapless cell's index can be a fifth from the others'.", "check_against_measurements": {"summary": "Against measurements on chalcogenide films and glasses, this method's mean error, and its root-mean-square error in a change, were: density 3% low and 4% (32 cases, and 1 with no value); Young's modulus 14% low and 20% (32 cases); index 7% high and 11% (18 cases); dielectric constant κ 4% high and 24% (8 cases, and 2 with no value); Tauc gap 22% low and 29% (27 cases). Over amorphous materials of all sorts, they were 1% high and 2% for 50 bond lengths, and 1% high and 13% for 53 coordination numbers. Between like materials the Tauc gap did no better than predicting no change. There were too few cases to judge dielectric constant κ. No formation energy or thermal conductivity was compared.", "properties": {"density": {"bar": "met", "least_change_taken_as_resolved": "10%"}, "Young's modulus": {"bar": "missed, with an error in a change of 20%, against a bar of 13% and 44% for predicting no change", "least_change_taken_as_resolved": "22%"}, "refractive index": {"bar": "missed, with an error in a change of 11%, against a bar of 3.5% and 22% for predicting no change", "least_change_taken_as_resolved": "13%"}, "mean bond length": {"bar": "missed, with an error in a change of 2.7% among films, against a bar of 2% and 22% for predicting no change", "least_change_taken_as_resolved": "4%"}, "mean coordination number": {"bar": "missed, with an error in a change of 13% (15% among films), against a bar of 10% and 69% for predicting no change", "least_change_taken_as_resolved": "17%"}}, "failed": {"Tauc gap, between like materials": "an error in a change of 29%, against a bar of 9% and 24% for predicting no change"}}, "atoms_in_the_cell": {"Si": 50, "Te": 50}, "density_g_per_cm3": 4.002, "youngs_modulus_gpa": 27.764, "mean_coordination": 3.02, "mean_bond_length_angstrom": 2.485, "formation_energy_ev_per_atom": 0.061, "static_dielectric_constant": 14.25, "refractive_index": 3.164, "tauc_gap_ev": 0.895, "bulk_modulus_gpa": 20.687, "shear_modulus_gpa": 10.877, "electronic_dielectric_constant": 9.269, "hse06_gap_between_levels_at_gamma_ev": 1.153, "failures": [], "structure_from_the_learned_potential": {"cubic_cell_side_angstrom": 14.718, "positions_angstrom": {"Si": [[7.159, 2.136, 0.416], [12.302, 14.115, 13.912], [9.289, 10.424, 6.877], [10.328, 2.002, 6.03], [6.275, 0.638, 2.045], [2.472, 14.568, 11.884], [7.461, 9.853, 0.329], [4.994, 9.304, 12.385], [8.828, 3.167, 1.759], [3.532, 10.912, 7.266], [1.87, 11.582, 4.688], [13.088, 4.041, 3.619], [2.415, 11.499, 14.008], [5.651, 10.496, 10.452], [10.43, 4.532, 0.717], [5.5, 4.189, 2.614], [1.094, 12.938, 12.766], [1.144, 10.881, 1.104], [10.804, 1.004, 0.052], [11.756, 3.308, 8.603], [7.506, 11.414, 5.713], [10.298, 4.171, 7.002], [0.26, 11.882, 10.915], [3.468, 5.818, 12.328], [2.71, 9.566, 12.675], [6.036, 11.004, 13.625], [6.213, 6.814, 9.97], [3.617, 11.388, 9.547], [5.008, 9.093, 7.0], [1.929, 4.732, 4.399], [10.029, 1.219, 2.301], [14.605, 12.72, 1.815], [8.223, 0.04, 3.313], [14.388, 9.104, 0.663], [8.564, 8.567, 8.029], [5.538, 6.997, 12.226], [14.65, 7.412, 11.66], [1.811, 7.418, 13.043], [8.25, 5.71, 9.754], [14.555, 0.002, 13.593], [6.761, 6.187, 14.135], [4.753, 5.52, 8.659], [8.523, 12.47, 3.836], [6.426, 8.928, 8.885], [5.824, 4.118, 0.247], [1.834, 10.211, 10.599], [13.49, 4.997, 5.75], [12.819, 11.162, 11.279], [4.488, 12.597, 14.338], [8.139, 4.93, 7.584]], "Te": [[3.508, 3.896, 14.008], [14.165, 3.517, 7.692], [0.708, 8.252, 9.43], [2.485, 3.321, 6.297], [4.689, 0.066, 13.032], [8.444, 3.54, 10.954], [11.3, 13.128, 11.805], [11.965, 1.599, 3.992], [1.227, 10.107, 6.597], [11.409, 6.302, 6.194], [7.837, 4.719, 3.457], [10.911, 12.733, 4.67], [2.888, 4.621, 10.134], [9.663, 12.073, 8.703], [11.632, 5.811, 2.5], [12.206, 3.052, 14.44], [2.714, 10.039, 2.865], [12.21, 10.617, 8.937], [7.467, 11.84, 11.665], [0.403, 6.711, 4.951], [5.095, 13.073, 2.026], [7.863, 6.986, 6.163], [11.359, 4.141, 10.967], [12.381, 12.157, 0.77], [14.517, 12.925, 4.306], [3.86, 5.978, 3.248], [3.762, 12.912, 5.739], [10.063, 7.496, 9.771], [6.184, 7.852, 1.247], [12.804, 9.231, 2.459], [0.838, 0.234, 1.158], [6.705, 12.727, 7.681], [8.581, 0.739, 13.534], [11.042, 0.89, 8.175], [0.798, 1.739, 11.978], [4.579, 1.971, 3.371], [3.546, 7.052, 7.023], [8.013, 1.131, 5.566], [9.318, 6.251, 13.719], [0.848, 6.898, 0.596], [6.013, 9.652, 4.715], [13.023, 9.067, 12.936], [14.091, 5.026, 11.728], [0.582, 3.502, 2.581], [5.969, 3.628, 7.423], [8.951, 9.142, 13.132], [11.286, 10.102, 5.393], [2.956, 13.954, 9.405], [9.106, 10.908, 1.913], [0.249, 13.387, 8.887]]}}, "structure_relaxed_by_dft": {"cubic_cell_side_angstrom": 14.782, "positions_angstrom": {"Si": [[7.192, 2.143, 0.386], [12.3, 14.046, 14.055], [9.312, 10.598, 6.931], [10.323, 2.1, 6.046], [6.288, 0.643, 2.008], [2.456, 14.532, 11.847], [7.52, 9.873, 0.416], [5.042, 9.372, 12.436], [8.849, 3.172, 1.715], [3.547, 10.935, 7.347], [1.943, 11.577, 4.692], [13.103, 4.161, 3.51], [2.403, 11.522, 14.052], [5.622, 10.626, 10.512], [10.459, 4.463, 0.615], [5.508, 4.162, 2.572], [1.068, 12.963, 12.81], [1.158, 10.881, 1.091], [10.788, 0.896, 0.071], [11.902, 3.461, 8.543], [7.518, 11.53, 5.738], [10.377, 4.272, 6.986], [0.204, 11.791, 11.044], [3.518, 5.861, 12.361], [2.748, 9.588, 12.734], [6.143, 11.031, 13.687], [6.289, 6.968, 10.02], [3.559, 11.479, 9.617], [5.056, 9.17, 7.077], [1.934, 4.706, 4.319], [10.027, 1.222, 2.297], [14.681, 12.698, 1.845], [8.218, 0.071, 3.308], [14.508, 9.063, 0.696], [8.588, 8.737, 8.098], [5.572, 7.067, 12.258], [14.765, 7.438, 11.719], [1.865, 7.445, 13.104], [8.352, 5.892, 9.88], [14.534, 14.677, 13.649], [6.722, 6.187, 14.16], [4.874, 5.634, 8.716], [8.535, 12.592, 3.878], [6.45, 9.076, 8.958], [5.823, 4.096, 0.194], [1.845, 10.212, 10.665], [13.499, 5.102, 5.638], [12.845, 11.064, 11.501], [4.505, 12.593, 14.407], [8.279, 5.031, 7.729]], "Te": [[3.506, 3.909, 14.018], [14.26, 3.64, 7.571], [0.761, 8.235, 9.483], [2.622, 3.321, 6.168], [4.6, 0.029, 13.157], [8.386, 3.908, 11.417], [11.198, 12.903, 12.085], [11.952, 1.734, 3.971], [1.32, 10.029, 6.538], [11.36, 6.375, 6.011], [7.86, 4.741, 3.409], [10.945, 12.913, 4.659], [2.995, 4.71, 10.14], [9.517, 12.35, 8.713], [11.752, 5.959, 2.179], [12.198, 2.934, 14.428], [2.836, 10.135, 2.794], [12.287, 10.859, 9.007], [7.391, 11.986, 11.693], [0.442, 6.736, 4.856], [5.101, 13.139, 2.041], [7.939, 7.066, 6.276], [11.664, 4.241, 10.956], [12.458, 12.071, 0.84], [14.682, 12.974, 4.329], [3.848, 5.958, 3.138], [3.744, 12.959, 5.818], [10.124, 7.737, 9.836], [6.19, 7.851, 1.221], [12.986, 9.23, 2.56], [0.74, 0.176, 1.162], [6.7, 12.828, 7.739], [8.599, 0.775, 13.528], [11.138, 1.036, 8.183], [0.715, 1.605, 12.004], [4.608, 1.943, 3.397], [3.671, 7.072, 6.993], [8.026, 1.194, 5.556], [9.299, 6.099, 13.552], [0.98, 6.892, 0.607], [6.061, 9.716, 4.783], [13.022, 8.908, 13.022], [14.279, 4.997, 11.743], [0.526, 3.451, 2.563], [6.149, 3.68, 7.636], [9.524, 9.022, 13.963], [11.36, 10.318, 5.524], [2.824, 13.95, 9.402], [9.107, 10.877, 2.099], [14.415, 12.888, 8.868]]}}, "run_times": ["melt and quench on a learned NEP in LAMMPS, and an anneal on PET-MAD-S 1.6, 6 runs (100 atoms): 1,056 to 1,274 s each on 4 vCPUs (AMD EPYC).", "r²SCAN+rVV10 relaxation in VASP, 6 runs (100 atoms): 402 to 886 s each on 16 vCPUs (AMD EPYC, Intel Xeon).", "r²SCAN response to a field in VASP, 4 runs (100 atoms): 1,320 to 2,054 s each on 16 vCPUs (AMD EPYC, Intel Xeon).", "r²SCAN+rVV10 force constants in VASP, 4 runs (100 atoms): 389 to 677 s each on 16 vCPUs (AMD EPYC, Intel Xeon).", "r²SCAN+rVV10 elastic constants in VASP, 6 runs (100 atoms): 600 to 1,392 s each on 16 vCPUs (AMD EPYC, Intel Xeon).", "HSE06 levels in VASP, 4 runs (100 atoms): 135 to 201 s each on 16 vCPUs (AMD EPYC, Intel Xeon).", "r²SCAN optical spectrum in VASP, 4 runs (100 atoms): 423 to 1,010 s each on 16 vCPUs (AMD EPYC, Intel Xeon)."]}